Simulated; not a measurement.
{"formula": "Ti6Rh5Ge", "space_group": "Immm", "property": "electric field gradients and quadrupole couplings", "method": {"name": "r²SCAN", "program": "dft", "known_error": "In our tests on 74 crystals, none a known magnet or with a U, 83 quadrupole couplings lay typically 10% from the measured ones, but small ones can be far off, and in four salts with nearly degenerate d orbitals Fe's Mössbauer splittings were mostly 1.6 to 3 times too large."}, "notes": ["The gradients are for atoms at rest. Vzz is the tensor's principal value of largest size. A coupling is the size of eQVzz/h, for the isotope's tabulated quadrupole moment Q (Stone, IAEA, INDC(NDS)-0833, 2021). A site's number counts its element's sites in the structure's order.", "The gradients are those of the magnetic state, whose order, uneven filling of the orbitals or slight distortion can give a site a gradient or an asymmetry that the structure's symmetry forbids. Where it makes a site's atoms differ, the largest is given. An NQR line leaves out the hyperfine field of that order, which would split it."], "caution": "Some of these results are doubtful; see the notes after them.", "structure": {"cell": {"a": 4.067, "b": 7.194, "c": 12.141}, "sites": [["Ti", "4g", 0, 0.2418, 0], ["Ti", "8l", 0, 0.2559, 0.3321], ["Rh", "2b", 0, 0.5, 0.5], ["Rh", "4i", 0, 0, 0.1699], ["Rh", "4j", 0.5, 0, 0.3389], ["Ge", "2c", 0.5, 0.5, 0]], "relaxed_in": "r²SCAN", "starting_structure": "a calculated one from the Alexandria database"}, "values": {"sites": {"Ti1": {"Vzz_1e21_V_per_m2": 1.41, "asymmetry": 0.84, "Vzz_axis": "along a", "isotope": "49Ti", "quadrupole_coupling_size_MHz": 8.44, "highest_NQR_line_MHz": 1.67}, "Ti2": {"Vzz_1e21_V_per_m2": 0.92, "asymmetry": 0.71, "Vzz_axis": "along its bonds to Ge and Rh", "isotope": "49Ti", "quadrupole_coupling_size_MHz": 5.5, "highest_NQR_line_MHz": 1.12}, "Rh1": {"Vzz_1e21_V_per_m2": 1.1, "asymmetry": 0.35}, "Rh2": {"Vzz_1e21_V_per_m2": 5.17, "asymmetry": 0.23}, "Rh3": {"Vzz_1e21_V_per_m2": -2.36, "asymmetry": 0.1}, "Ge": {"Vzz_1e21_V_per_m2": -6.68, "asymmetry": 0.08, "isotope": "73Ge", "quadrupole_coupling_size_MHz": 31.7, "highest_NQR_line_MHz": 5.28}}}, "ground_state": {"method": "r²SCAN", "program": "dft", "energy_above_hull_meV_per_atom": 90, "magnetic_order": "antiferromagnetic"}, "notes_on_the_results": {"notes": ["At Rh1, Rh2, Rh3 and Ge, a coarser mesh of k-points may change the gradient by up to a quarter, or by 0.04 × 10²¹ V/m² where it is small.", "Where the asymmetry is near 1, Vzz's sign and axis say little.", "The remaining notes are on the crystal's structure and ground state.", "DFT often gives a metal weak moments that the real one lacks, so this one's may not be real."]}, "run_times": {"this_property": ["r²SCAN single point with electric field gradients, 2 runs (12 atoms, spin-polarised): 97 s (480 k-points) and 3.8 min (1,080 k-points) on 16 vCPUs (Intel Xeon)."]}}